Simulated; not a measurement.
{"material": "amorphous C₈₅B₁₀Si₅ at 3.046 g/cm³", "nominal_atomic_percent": {"B": 10.0, "C": 85.0, "Si": 5.0}, "how_its_cells_were_made": "Learned potentials (NEPs) cooled 6 melts of about 100 atoms (starting temperature 4800 to 5500 K) at 11 to 190 K/ps, at the stated density. Of several coolings of each, the amorphous one of lowest energy was annealed by the learned potential PET-MAD. The amorphous ones were 6 from NEP89. VASP, in r²SCAN+rVV10 without spin, then relaxed each glass's atoms at 0 K. Springs hindered gas molecules from forming while it was hot. The density is an input. So fast a quench leaves far more dangling bonds than a real film has, and the composition may really crystallise or unmix.", "cell": "Number 2 of 6. One cell's values scatter about the glass's.", "atoms_in_the_cell": {"B": 10, "C": 85, "Si": 5}, "structure": {"method": "A learned potential's quench, last relaxed in r²SCAN+rVV10 by our DFT code.", "cubic_cell_side_angstrom": 8.845, "positions_angstrom": {"B": [[5.73, 2.75, 8.72], [1.44, 0.82, 0.77], [4.57, 4.76, 1.48], [7.35, 6.65, 3.62], [1.78, 5.05, 8.82], [3.74, 3.49, 0.12], [2.26, 8.08, 7.95], [0.57, 4.59, 2.5], [5.94, 0.5, 2.0], [4.85, 6.25, 2.65]], "C": [[3.07, 8.71, 6.78], [7.75, 4.22, 1.35], [7.64, 2.27, 2.82], [0.66, 6.71, 0.52], [5.93, 6.01, 3.66], [1.65, 6.99, 3.55], [4.59, 5.86, 8.16], [2.88, 4.22, 3.3], [3.38, 0.91, 4.67], [1.75, 0.73, 2.36], [5.88, 6.46, 6.18], [0.66, 6.34, 7.19], [5.13, 3.24, 4.35], [4.99, 3.37, 1.26], [7.02, 1.59, 1.81], [4.3, 1.12, 1.84], [1.96, 3.51, 6.74], [6.36, 0.59, 6.43], [2.75, 7.63, 4.49], [3.79, 8.58, 3.82], [8.57, 7.71, 0.6], [1.03, 4.1, 7.83], [1.1, 0.93, 5.39], [6.85, 5.58, 6.38], [1.42, 2.26, 4.62], [3.53, 1.38, 7.03], [8.64, 7.6, 5.4], [5.13, 5.9, 0.65], [7.82, 3.74, 2.67], [6.99, 3.65, 7.89], [2.15, 2.08, 7.31], [7.79, 1.01, 8.34], [7.91, 3.25, 0.25], [0.82, 8.7, 7.51], [5.22, 6.73, 4.83], [8.84, 0.1, 4.77], [6.34, 8.74, 3.43], [7.12, 2.0, 0.46], [6.69, 1.94, 5.85], [3.43, 7.84, 1.41], [5.11, 7.07, 7.37], [5.24, 8.23, 4.36], [2.83, 2.09, 4.09], [5.35, 2.35, 5.33], [3.86, 4.72, 7.85], [4.38, 2.5, 2.22], [7.32, 7.45, 1.33], [3.97, 0.96, 0.4], [5.97, 8.09, 0.92], [4.19, 7.84, 6.46], [1.72, 2.08, 3.09], [3.1, 4.53, 6.65], [2.37, 3.19, 0.9], [8.43, 6.15, 4.61], [7.56, 7.85, 2.77], [0.1, 0.13, 8.82], [0.26, 7.56, 6.67], [4.34, 1.34, 5.69], [8.59, 1.96, 7.41], [1.0, 5.5, 1.24], [0.37, 2.91, 8.45], [8.58, 4.04, 5.93], [2.39, 0.05, 5.41], [0.06, 4.96, 7.16], [4.85, 7.22, 1.41], [0.91, 5.69, 3.92], [2.96, 5.39, 5.61], [7.67, 2.87, 6.65], [7.39, 5.13, 7.66], [3.84, 3.08, 3.59], [1.19, 3.6, 5.37], [3.37, 0.1, 2.46], [1.84, 3.44, 2.35], [0.92, 1.22, 6.84], [1.96, 4.77, 4.59], [3.07, 8.7, 0.27], [1.68, 6.56, 8.21], [5.95, 8.07, 8.27], [1.64, 2.23, 0.06], [6.78, 0.16, 7.64], [3.61, 5.27, 2.54], [4.31, 1.88, 8.25], [3.67, 6.73, 5.33], [5.15, 0.04, 5.75], [7.67, 4.98, 5.27]], "Si": [[7.01, 5.74, 0.58], [0.52, 8.38, 3.09], [6.55, 4.34, 3.93], [2.4, 6.47, 2.0], [7.41, 1.16, 4.25]]}}, "density": {"method": "It's an input.", "g_per_cm3": 3.05}, "pressure": {"method": "The static pressure at that density, in r²SCAN+rVV10 by our DFT code.", "known_error": "It was within 1.5 GPa of VASP's in 19 films. It depends on the quench, and isn't a prediction of a deposited film's stress.", "gpa": 9.9}, "thermal_conductivity": {"method": "Calculated by the harmonic theory of Allen and Feldman, in r²SCAN+rVV10 without spin, by our plane-wave PAW DFT code. That relaxed the cell's atoms again at its volume, to 0.003 eV/Å, and found its force constants by perturbation theory, at 500 eV and the k-point (¼, ¼, ¼). They were interpolated to 4×4×4 wavevectors. The long-ranged forces of the Born charges are left out in this cell, and the levels there are smeared by 0.05 eV. A mode's diffusivity sums its couplings to the others by the heat flux, and we gave that sum's delta function a Gaussian's standard deviation of 2.8 meV, which is four spacings of the lower half of the modes. The modes have Bose–Einstein statistics, and the structure is frozen at every temperature. Anharmonicity, the long free paths of sound waves, any electrons' heat and a film's interfaces are left out.", "known_error": "It failed its check, and can read far too low. For 17 films of silicon nitride, silicon and carbon at room temperature, it gave a median 0.7 of the measured value, and 0.4 to 1.0 for eight in ten. It told them apart no better than one constant does. Hydrogenated silicon came out at a third of the measured value, and a bulk diamond-like carbon at under a tenth. Three carbon films read 0.8 to 1.5 at room temperature, and 0.4 to 0.9 at 100 K.", "cautions": ["Some of these results are doubtful; see the notes after them."], "at_300_k_w_per_m_k": 1.9, "along_x_y_and_z_at_300_k_w_per_m_k": [1.64, 2.16, 1.9], "by_temperature_w_per_m_k": {"100 K": 0.464, "150 K": 0.866, "200 K": 1.26, "250 K": 1.61, "300 K": 1.9, "400 K": 2.34, "500 K": 2.62, "600 K": 2.8}, "notes_on_the_results": {"cautions": ["In this cell, halving or doubling the Gaussian changes the value at 300 K by 16%.", "In this cell, halving or doubling the Gaussian changes the value at 100 K by 46%.", "Its response to a field was very uneven, or off by over 10% by the program's estimate, so it was run again without the field."]}}, "run_times": ["r²SCAN+rVV10 relaxation, perturbation theory with a field and Allen–Feldman sums in our DFT code (100 atoms): 397 s on 16 vCPUs (AMD EPYC).", "r²SCAN+rVV10 relaxation, perturbation theory and Allen–Feldman sums in our DFT code (100 atoms): 264 s on 16 vCPUs (AMD EPYC)."]}